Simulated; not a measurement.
{"formula": "PtCu2Zn4", "space_group": "I4/mmm", "property": "optical response and colour of a metal", "method": {"name": "r²SCAN", "program": "dft", "known_error": "In our tests on 21 metals, its reflectance near 633 nm missed the measured one by 4 percentage points in the median, but by 19 to 28 in copper, TiN and AuAl₂, and in an earlier test by 38 in VN."}, "notes": ["The spectrum is that of independent particles, without local fields or spin–orbit coupling. The free electrons' damping isn't calculated, but taken as 0.1 eV. The transitions between bands are smeared by 0.1 eV, and their lifetimes, which would smooth peaks and dips, are left out.", "A reflectance is a flat surface's at normal incidence, and the colour is that of its mirror reflection in daylight. They and ε are means over polarisations. The film is free-standing and has that mean ε, and the sunlight is AM1.5G. The sphere is far smaller than the wavelength, and a value for a range is a mean over photon energy.", "r²SCAN puts the filled d bands of Cu too high, so any transitions from them begin too low, in a true metal by some tenths of an eV.", "The lowest plasmon is taken as the first energy at which ε₁ rises through zero with an ε₂ under 2, or under 5 if that zero is sharp. The strongest peak of energy loss can lie far higher. Over 8 eV ε₁ often grazes zero, so the plasmon can be many eV wide, and another zero could have counted. Its energy hasn't been tested against measurement."], "structure": {"cell": {"a": 5.38, "c": 7.023}, "sites": [["Pt", "2a", 0, 0, 0], ["Cu", "4c", 0, 0.5, 0], ["Zn", "8f", 0.25, 0.25, 0.25]], "relaxed_in": "r²SCAN", "starting_structure": "a calculated one from the Alexandria database"}, "values": {"unscreened_plasma_energy_of_free_electrons_eV": 5.27, "least_unscreened_plasma_energy_over_polarisations_eV": 4.71, "polarisation_of_plasmon_and_onset": "along c", "lowest_plasmon_eV": 10.71, "interband_onset_eV": null, "reflectance_percent": {"450 nm": 50, "550 nm": 66, "633 nm": 69, "650 nm": 69}, "permittivity_at_633_nm": {"ε1": -14, "ε2": 20}, "interband_ε2": {"0.5 eV": 56, "0.75 eV": 66, "1 eV": 38, "1.25 eV": 26, "1.5 eV": 30, "2 eV": 18, "3 eV": 9.3, "5 eV": 6.8}, "plasmonic_quality_−ε1/ε2_at_633_nm": 0.69, "colour_CIELAB": {"L*": 85, "a*": -2, "b*": 14, "C*": 14}, "sunlight_absorbed_by_an_opaque_piece_percent": 34, "daylight_through_a_10_nm_film_percent": 28, "width_of_hyperbolic_range_eV": 0.0, "absorption_of_a_small_sphere_in_water_um2_per_um3": {"400 to 700 nm": 21, "700 to 1350 nm": 4.3}, "mean_interband_ε2_from_800_to_2500_nm": 44}, "ground_state": {"method": "r²SCAN", "program": "dft", "energy_above_hull_meV_per_atom": 67, "magnetic_order": "none"}, "notes_on_the_results": {"notes": ["The free electrons' plasma energy is 5.27 eV (4.7 across c and 6.2 along c). The plasmon is given for light polarised along c, where the crystal conducts best. With the transitions between bands, the lowest plasmon lies at 10.71 eV, where that polarisation's ε₁ rises through zero and ε₂, with the free electrons' part, is 1.7.", "Up to 8 eV, the mean ε₂ of the transitions between bands has local peaks of 74 at 0.6 eV and 12 at 3.7 eV. For light polarised along c, the ε₂ of the transitions between bands is already over 1 at 0.3 eV, the lowest energy that is looked at, so no onset is given. A clear window, in which it stays under 1 just above the plasmon, is looked for only where the plasmon lies under 5 eV.", "At 633 nm, depending on the polarisation, it reflects 67% across c and 74% along c, a contrast of 8 points by the unrounded values.", "The absorption of a small sphere of it in water has no strong, clear peak between 0.5 and 5 eV, but rises to 77 μm² per μm³ by 5 eV. The sphere's plasmon needs ε₁ near −3.5 and a small ε₂.", "From 3.47 eV to 3.65 eV, ε₁ is negative for one polarisation and positive for another. But to count as hyperbolic it has to be larger in size than ε₂ in both, and no such range is 0.05 eV wide. Within that stretch it comes nearest at 3.56 eV, where ε is 0.36 + 10i across c and −1.2 + 11i along c."]}, "run_times": {"this_property": ["r²SCAN single point with independent-particle optics (7 atoms, 600 k-points, 90 bands, k·p interpolation between the k-points): 69 s on 4 vCPUs (AMD EPYC)."]}}